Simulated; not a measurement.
{"formula": "Zr3N4", "space_group": "I-43d", "property": "relaxed structure and ground state", "method": {"name": "LAK", "program": "VASP 6.6.1", "in_general": "The crystal is relaxed with density functional theory in VASP, a plane-wave PAW code, using LAK, a meta-GGA functional, with spin. DFT starts from a learned potential's guess (PET-MAD or PET-OMat) where that lies near the starting structure, and from the starting structure too where the guess goes far. A few collinear magnetic orders are tried wherever a moment survives, and the relaxation keeps the starting symmetry unless such an order lowers it. All this is at 0 K, for perfectly ordered crystals, without zero-point energy, spin–orbit coupling, a Hubbard U or long-range dispersion forces. VASP gives the energies, forces and stresses, and our own optimiser moves the atoms and the cell, with the stress corrected for the finite cutoff."}, "structure": {"cell": {"a": 6.853}, "sites": [["Zr", "12a", 0.375, 0, 0.25], ["N", "16c", 0.0608, 0.0608, 0.0608]], "relaxed_in": "LAK", "starting_structure": "a measured one from the Crystallography Open Database", "before_relaxation": {"space_group": "I-43d", "cell": {"a": 6.74}, "sites": [["Zr", "12a", 0.375, 0, 0.25], ["N", "16c", 0.063, 0.063, 0.063]]}}, "values": {"volume_Å3_per_atom": 11.5, "density_g_per_cm3": 6.8, "formation_energy_eV_per_atom": -1.627, "band_gap_eV": 1.24, "least_direct_gap_eV": 1.24, "magnetic_order": "none"}, "measured": ["Measured at an unlisted temperature: a = 6.740 Å (Zerr et al., Nature Materials, 2003; COD 1533301). That crystal was made under high pressure. The relaxed volume is 5.1% larger. In the measured cell, the relaxed fractional coordinates put every atom within 0.03 Å of its measured place."], "notes_on_the_results": {"notes": ["Relaxed Zr₃N₄: space group I-43d, 14 atoms in the primitive cell, 11.50 Å³ per atom, 6.80 g/cm³", "Neighbours: Zr has 8 N (4 at 2.21 and 4 at 2.55 Å) and 8 Zr at 3.21 Å. N has 6 Zr (3 at 2.21 and 3 at 2.55 Å).", "Formation energy: −1.627 eV per atom, from hcp Zr (space group P6_3/mmc) and N₂ molecules.", "Magnetism: no moments survive from a start with parallel spins.", "Band gap (LAK): 1.24 eV, direct, at Γ."]}, "run_times": {"this_calculation": ["VASP, LAK single point, 2 runs (14 atoms): 1.8 min (3×3×3 k-mesh, spin-polarised, light settings) and 2.1 min (5×5×5 k-mesh) on 4 vCPUs (AMD EPYC).", "The learned potential PET-OMat, finite-difference Hessian to precondition DFT's relaxation (14 atoms): 6 s on 4 vCPUs (Intel Xeon).", "VASP, LAK relaxation (14 atoms, 3×3×3 k-mesh, 3 steps): 3.1 min on 4 vCPUs (AMD EPYC).", "VASP, LAK single point with band energies (14 atoms, 4×4×4 k-mesh, bands at 34 k-points): 5.4 min on 4 vCPUs (AMD EPYC).", "Together these used 50 vCPU-minutes."]}}